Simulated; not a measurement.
{"formula": "Ca8Fe3N8", "space_group": "C2/m", "property": "plasma frequency and Fermi velocity", "method": {"name": "r²SCAN", "program": "The DFT code and BoltzTraP2 26.3.1", "known_error": "In our tests on 28 metals, its plasma frequencies missed the measured ones by 13% in the median and were mostly too high, most of all in the magnets Fe and FeSn, at 1.7 and 2.6 times the measured."}, "notes": ["BoltzTraP2 interpolated the bands from 514 irreducible k-points. The sums over the Fermi surface are at 300 K, without spin–orbit coupling. The plasma frequency is Drude's, unscreened. All electrons are taken to have one mean free path λ, which isn't calculated. Correlations that make electrons heavier are left out.", "These are the figures of the magnetic order that is given, and can change much with that order.", "The remaining notes are on the crystal's structure and ground state.", "r²SCAN can give a metal moments that are too large, or that the real one lacks, and can choose the wrong order."], "caution": "Some of these results are doubtful; see the notes after them.", "values": {"plasma_frequency_eV": 0.96, "rms_fermi_velocity_1e5_m_per_s": 2.19, "resistivity_times_mean_free_path_1e-16_ohm_m2": 121, "lowest_plasma_frequency_eV": 0.61, "highest_plasma_frequency_eV": 1.17, "resistivity_times_mean_free_path_along_best_axis_1e-16_ohm_m2": 80.3, "resistivity_times_mean_free_path_along_worst_axis_1e-16_ohm_m2": 268, "spin_polarisation_of_current_percent": 100}, "structure": {"cell": {"a": 17.786, "b": 4.969, "c": 7.073, "beta": 106.24}, "sites": [["Ca", "4i", 0.0919, 0, 0.4679], ["Ca", "4i", 0.1669, 0, 0.97], ["Ca", "4i", 0.3015, 0, 0.6914], ["Ca", "4i", 0.4694, 0, 0.2432], ["Fe", "2a", 0, 0, 0], ["Fe", "4i", 0.312, 0, 0.2928], ["N", "4i", 0.0302, 0, 0.7719], ["N", "4i", 0.2198, 0, 0.331], ["N", "4i", 0.3231, 0, 0.0581], ["N", "4i", 0.3955, 0, 0.4948]], "relaxed_in": "r²SCAN", "starting_structure": "a calculated one from the Materials Project"}, "ground_state": {"method": "r²SCAN", "program": "dft", "energy_above_hull_meV_per_atom": 7, "magnetic_order": "ferrimagnetic"}, "notes_on_the_results": {"notes": ["The plasma frequency is 1.17 eV along c, 1.01 along b and 0.61 normal to the bc plane, with a root mean square of 0.96.", "The resistivity times λ is 80.3 × 10⁻¹⁶ Ω m² at 3° from c, 117 along b and 268 at 3° from the normal to the bc plane, with a harmonic mean of 121.", "The mean plasma frequency is 0.96 eV for the majority spin and 0.00 eV for the minority spin, which add in squares. In these sums the two spins have 0.12 and 0.00 states per eV and atom. With one relaxation time, the current's spin polarisation is 100%, in favour of the majority spin.", "In this method it has few carriers, whose number rests on a slight overlap of the bands, so these figures are only rough.", "The remaining notes are on the crystal's structure and ground state.", "The ground state's bands, in r²SCAN, touch or overlap only slightly, and that functional can close a real gap."]}, "run_times": {"this_property": ["r²SCAN single point with band energies, 5 runs (19 atoms, 336 k-points, spin-polarised): from 46 s (bands at 69 k-points) to 89 s (bands at 320 k-points) on 16 vCPUs (AMD EPYC), summing to 5.6 min.", "BoltzTraP2, band interpolation and Boltzmann transport, 3 runs (19 atoms, 6 bands): from 2 s (213 irreducible k-points) to 3 s (514 irreducible k-points) on 4 vCPUs (AMD EPYC), summing to 8 s.", "Together these used 90 vCPU-minutes."]}}